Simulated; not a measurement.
{"material": "Y on GaAs(001)", "family": "semiconductors under one contact", "design": {"semiconductor": "GaAs", "face": "(001)", "contact": "Y"}, "name": "Y on GaAs(001)", "semiconductor": "GaAs", "semiconductor_face": "(001)", "contact": "Y", "contact_structure": "hcp", "contact_space_group": "P6_3/mmc", "spin": "none, so any magnetic order is left out", "terminating_element": null, "segregated_element": null, "method": "Periodic cells of alternating semiconductor and contact, each with two interfaces and its own orientation of the contact, which takes the strain. The learned potential PET-MAD chose each cell's endings and arrangement. Our DFT code then relaxed all but the semiconductor's middle in r²SCAN (PAW, 480 eV). A barrier joins r²SCAN's Fermi level to the bulk's HSE06 band edges through the electrostatic potential in that middle, with spin–orbit coupling in the valence edge. It and the interface energy are means of the cell's two interfaces. The interface energy is against the bulk semiconductor and the strained contact, whose strain energy is the learned potential's, at the chemical potentials given, which are in the middle of any range that is left free, and against the pure element for any added atoms. That with no reservoir has each cell at the potentials that favour it least, of those that the two crystals allow. A relaxation has settled once its forces are under 0.12 eV/Å and the next step promises under 0.03 eV, or once they are under 0.35 eV/Å and two steps have gained under 0.03 eV.", "check_against_measurements": {"summary": "The calculated electron barriers were compared with 84 published values, for cleanly laid metals and a few silicides on 16 semiconductors, and their difference between two semiconductors under one contact was 0.42 eV off (root mean square), or 0.38 eV without two partly finished cases. Diamond, SiC, GaN and ZnO were then set aside, as their barriers had been 0.6 to 1.2 eV off in separate checks of changing the contact, and on the other eleven it was 0.30 eV off, against 0.58 eV for predicting none, with barriers that were 0.16 eV too low on average, and nearly 0.4 eV on ZnS, ZnTe and CdTe. The difference between two contacts on one III–V crystal was worse than predicting none, and so was that between two nitrides or other such compounds on Si or Ge. On Ge, counting a later comparison, six of the seven contacts that were calculated under 0.35 eV measure 0.49 to 0.60. The ordered alloys, InAs, GaSb, AlSb, AlP, BP, BAs, BeTe, CdSe, the polar faces of CdS, compound contacts on any of these but Si and Ge, hole barriers, interface energies and the effect of changing the face are unchecked.", "properties": {"electron barrier": {"bar": "missed, with an error in a change of 0.42 eV, against a bar of 0.40 and 1.50 for predicting no change, once two partly finished cases are counted", "least_change_taken_as_resolved": "0.45 eV"}}, "failed": {"a barrier's change between two contacts on one III–V crystal": "an error in a change of 0.22 eV, against a bar of 0.40 and 0.17 for predicting no change", "a barrier's change between two nitrides or other such compounds on Si or Ge": "an error in a change of 0.36 eV, against a bar of 0.40 and 0.26 for predicting no change"}}, "notes": ["arsenic's chemical potential is against its layers as r²SCAN relaxed them, which lie much further apart than in grey arsenic", "every interface is clean and at 0 K; the search lets the outer 3 to 4 Å of each crystal mix, which for a reactive metal can take up most or all of the contact, as that may be only 11 Å thick", "the search is short and can miss the lowest arrangement, and the barriers have no image lowering or band bending", "the k-mesh is shifted to leave out the zone's centre, so states at a band's very edge aren't sampled; a negative barrier means that the Fermi level lies in the band, and its size is rough", "VASP supplied the band edges' small steps from the k-mesh to the true extrema, and the spin–orbit shift"], "caution": "Some of these results are doubtful; see the notes after them.", "electron_barrier_eV": 0.24, "hole_barrier_eV": 0.98, "hse06_band_gap_eV": 1.23, "interface_energy_J_per_m2": -3.67, "interface_energy_with_no_reservoir_J_per_m2": -3.31, "values_are": "means over the cells", "cells_without_a_result": 0, "barrier_standard_error_eV": 0.15, "barrier_standard_error_is": "from the difference between a cell's two interfaces", "chemical_potentials_against_the_elements_eV": {"Ga": -0.45, "As": -0.45, "Y": 0.0}, "cells": [{"contact_face": "(10-10)", "contact_strains_percent": [2.6, -0.4], "area_angstrom2": 64.3, "formula": "As40Ga32Y29", "electron_barrier_eV": 0.28, "hole_barrier_eV": 0.94, "interface_energy_J_per_m2": -3.72, "rough_electron_barriers_at_the_semiconductors_upper_and_lower_faces_from_the_field_in_its_middle_eV": [0.34, 0.22], "k_mesh": [6, 2, 1], "largest_force_eV_per_angstrom": 0.097, "relaxation_settled": true, "thickest_mixed_layer_angstrom": 6.6, "contact_atoms": 29, "contact_atoms_over_3.6_angstrom_from_the_semiconductors": 1, "structure_from_the_learned_potential": {"lattice_angstrom": [[4.01, 4.01, 0.0], [-8.019, 8.019, 0.0], [-0.627, -2.83, 38.589]], "species": ["Y", "As", "Y", "As", "As", "Y", "As", "As", "Y", "Y", "Y", "As", "Ga", "Y", "Ga", "Ga", "Ga", "Y", "As", "As", "As", "As", "Ga", "Ga", "Ga", "Ga", "As", "As", "As", "As", "Ga", "Ga", "Ga", "Ga", "As", "As", "As", "As", "Ga", "Ga", "Ga", "Ga", "As", "As", "As", "As", "Ga", "Ga", "Ga", "Ga", "As", "As", "As", "As", "Ga", "Ga", "Ga", "Ga", "As", "As", "As", "As", "Ga", "Ga", "Ga", "Ga", "As", "As", "As", "As", "Ga", "Ga", "Y", "Ga", "Y", "As", "As", "Y", "Y", "As", "As", "Y", "Y", "Y", "As", "Ga", "Y", "Y", "As", "Y", "Y", "Y", "Y", "Y", "Y", "Y", "Y", "Y", "Y", "Y", "Y"], "cartesian_positions_angstrom": [[-6.106, 9.57, -15.069], [-1.21, 4.348, -16.01], [-3.248, 6.359, -15.084], [-8.792, 8.235, -15.996], [-5.022, 4.054, -15.585], [-0.877, 4.084, -13.196], [1.14, 6.037, -13.12], [-3.614, 9.417, -13.446], [-4.956, 11.966, -13.058], [-5.394, 7.705, -12.025], [-1.118, 7.94, -12.627], [0.833, 2.001, -12.126], [-3.023, 5.766, -12.045], [-2.214, 2.306, -10.412], [-3.06, 9.639, -10.647], [-1.168, 5.956, -10.154], [-5.524, 10.029, -9.949], [-4.156, 5.844, -9.364], [-2.114, 7.935, -8.639], [2.003, 4.051, -8.689], [-6.051, 7.951, -8.693], [-1.966, 4.136, -8.411], [3.976, 4.006, -7.21], [0.082, 3.963, -7.095], [-4.097, 8.098, -7.096], [-0.073, 7.94, -7.0], [0.01, 1.962, -5.698], [0.018, 5.95, -5.654], [-4.037, 6.034, -5.689], [-4.01, 10.069, -5.696], [-6.015, 6.015, -4.253], [2.005, 2.005, -4.253], [2.005, 6.015, -4.253], [-2.005, 6.015, -4.253], [-6.015, 8.019, -2.835], [2.005, 4.01, -2.835], [-2.005, 4.01, -2.835], [-2.005, 8.019, -2.835], [-4.01, 4.01, -1.418], [-4.01, 8.019, -1.418], [4.01, 4.01, -1.418], [0.0, 4.01, -1.418], [-4.01, 6.015, 0.0], [-4.01, 10.024, 0.0], [0.0, 2.005, 0.0], [0.0, 6.015, 0.0], [2.005, 6.015, 1.418], [-2.005, 6.015, 1.418], [-6.015, 6.015, 1.418], [2.005, 2.005, 1.418], [-2.005, 4.01, 2.835], [-2.005, 8.019, 2.835], [-6.015, 8.019, 2.835], [2.005, 4.01, 2.835], [4.01, 4.01, 4.253], [0.0, 4.01, 4.253], [0.0, 8.019, 4.253], [-4.01, 8.019, 4.253], [0.016, 2.015, 5.676], [-0.031, 6.012, 5.695], [-4.028, 6.004, 5.664], [-3.97, 10.028, 5.687], [-2.066, 6.044, 7.103], [-1.96, 9.965, 7.136], [-5.993, 9.913, 7.068], [2.008, 6.102, 7.056], [-2.326, 7.994, 8.559], [-2.085, 4.046, 8.578], [2.243, 4.028, 8.455], [-5.806, 7.993, 8.735], [0.324, 1.103, 9.712], [-0.562, 7.544, 10.148], [-4.069, 9.898, 10.148], [0.136, 3.826, 9.802], [-2.16, 2.124, 10.704], [-1.645, 9.273, 11.611], [3.399, 4.271, 12.175], [-3.384, 6.854, 12.602], [0.875, 2.86, 12.598], [-5.172, 8.903, 12.77], [-1.686, 4.295, 12.717], [-0.233, 7.546, 13.364], [-2.88, 10.584, 13.714], [-1.72, 1.341, 14.685], [-4.34, 5.907, 15.377], [-2.37, 7.892, 15.374], [-1.402, 4.938, 15.41], [-5.239, 9.014, 15.677], [0.695, 2.968, 15.503], [-2.526, 10.113, 17.485], [3.866, 4.947, 17.556], [0.121, 7.458, 17.217], [-5.271, 8.857, 19.668], [0.871, 3.934, 18.266], [-3.191, 6.804, 18.007], [-4.364, 11.851, 20.817], [2.061, 6.853, 20.032], [-1.13, 9.238, 20.385], [-7.596, 11.298, 22.697], [-1.042, 5.941, 20.375], [-3.354, 7.458, 22.624]]}, "structure_relaxed_in_r2scan": {"lattice_angstrom": [[4.01, 4.01, 0.0], [-8.019, 8.019, 0.0], [-0.535, -3.057, 38.634]], "species": ["Y", "As", "Y", "As", "As", "Y", "As", "As", "Y", "Y", "Y", "As", "Ga", "Y", "Ga", "Ga", "Ga", "Y", "As", "As", "As", "As", "Ga", "Ga", "Ga", "Ga", "As", "As", "As", "As", "Ga", "Ga", "Ga", "Ga", "As", "As", "As", "As", "Ga", "Ga", "Ga", "Ga", "As", "As", "As", "As", "Ga", "Ga", "Ga", "Ga", "As", "As", "As", "As", "Ga", "Ga", "Ga", "Ga", "As", "As", "As", "As", "Ga", "Ga", "Ga", "Ga", "As", "As", "As", "As", "Ga", "Ga", "Y", "Ga", "Y", "As", "As", "Y", "Y", "As", "As", "Y", "Y", "Y", "As", "Ga", "Y", "Y", "As", "Y", "Y", "Y", "Y", "Y", "Y", "Y", "Y", "Y", "Y", "Y", "Y"], "cartesian_positions_angstrom": [[-6.284, 9.442, -14.922], [-1.144, 4.721, -15.852], [-3.327, 6.808, -15.154], [-9.001, 8.382, -16.028], [-4.958, 4.441, -15.674], [-0.9, 4.416, -13.029], [1.153, 6.315, -13.094], [-3.836, 9.361, -13.51], [-5.088, 12.024, -13.152], [-5.763, 7.67, -11.916], [-0.97, 8.271, -12.864], [0.653, 2.125, -11.98], [-3.048, 6.308, -12.027], [-2.014, 2.134, -10.386], [-3.07, 8.989, -10.813], [-1.14, 5.978, -10.156], [-5.424, 9.994, -9.944], [-4.208, 5.806, -9.417], [-2.051, 7.86, -8.507], [2.063, 3.967, -8.602], [-6.028, 7.924, -8.674], [-1.997, 4.095, -8.461], [4.042, 3.983, -7.162], [0.057, 3.93, -7.128], [-4.078, 8.057, -7.079], [-0.029, 7.912, -6.983], [0.008, 1.956, -5.683], [0.023, 5.915, -5.651], [-4.036, 6.006, -5.67], [-4.007, 10.041, -5.669], [-6.015, 6.015, -4.253], [2.005, 2.005, -4.253], [2.005, 6.015, -4.253], [-2.005, 6.015, -4.253], [-6.015, 8.019, -2.835], [2.005, 4.01, -2.835], [-2.005, 4.01, -2.835], [-2.005, 8.019, -2.835], [-4.01, 4.01, -1.418], [-4.01, 8.019, -1.418], [4.01, 4.01, -1.418], [0.0, 4.01, -1.418], [-4.01, 6.015, 0.0], [-4.01, 10.024, 0.0], [0.0, 2.005, 0.0], [0.0, 6.015, 0.0], [2.005, 6.015, 1.418], [-2.005, 6.015, 1.418], [-6.015, 6.015, 1.418], [2.005, 2.005, 1.418], [-2.005, 4.01, 2.835], [-2.005, 8.019, 2.835], [-6.015, 8.019, 2.835], [2.005, 4.01, 2.835], [4.01, 4.01, 4.253], [0.0, 4.01, 4.253], [0.0, 8.019, 4.253], [-4.01, 8.019, 4.253], [0.008, 2.013, 5.659], [-0.032, 6.011, 5.676], [-4.037, 6.004, 5.657], [-3.972, 10.024, 5.678], [-2.062, 6.056, 7.086], [-1.975, 9.968, 7.153], [-5.997, 9.895, 7.057], [2.002, 6.084, 7.053], [-2.324, 7.987, 8.542], [-2.064, 4.042, 8.541], [2.22, 3.997, 8.436], [-5.839, 8.004, 8.706], [0.274, 1.076, 9.73], [-0.521, 7.594, 10.107], [-4.127, 9.907, 10.173], [0.124, 3.787, 9.793], [-2.177, 2.113, 10.717], [-1.628, 9.309, 11.543], [3.327, 4.343, 12.28], [-3.392, 6.924, 12.534], [0.762, 2.924, 12.673], [-5.247, 8.952, 12.693], [-1.642, 4.626, 12.508], [-0.155, 7.552, 13.285], [-2.87, 10.583, 13.637], [-1.636, 1.138, 15.02], [-4.327, 5.926, 15.257], [-2.356, 7.91, 15.254], [-1.385, 4.982, 15.292], [-5.264, 9.078, 15.633], [0.569, 2.921, 15.556], [-2.508, 10.09, 17.295], [4.011, 4.826, 17.861], [0.092, 7.548, 17.271], [-5.063, 9.175, 19.661], [0.855, 3.936, 18.335], [-3.344, 6.929, 17.915], [-3.95, 12.077, 21.199], [1.93, 6.675, 20.161], [-1.321, 9.296, 20.302], [-7.468, 11.5, 22.725], [-1.423, 5.846, 20.193], [-3.469, 7.358, 22.667]]}}, {"contact_face": "(10-10)", "contact_strains_percent": [-2.6, -5.6], "area_angstrom2": 96.5, "formula": "As55Ga48Y43", "electron_barrier_eV": 0.21, "hole_barrier_eV": 1.02, "interface_energy_J_per_m2": -3.62, "rough_electron_barriers_at_the_semiconductors_upper_and_lower_faces_from_the_field_in_its_middle_eV": [-0.09, 0.5], "k_mesh": [4, 4, 1], "largest_force_eV_per_angstrom": 0.088, "relaxation_settled": true, "thickest_mixed_layer_angstrom": 6.8, "contact_atoms": 43, "contact_atoms_over_3.6_angstrom_from_the_semiconductors": 0, "structure_from_the_learned_potential": {"lattice_angstrom": [[4.01, 8.019, 0.0], [-8.019, 8.019, 0.0], [2.731, 1.994, 37.264]], "species": ["Y", "Y", "Y", "As", "Y", "As", "Y", "As", "Y", "Ga", "Y", "Y", "As", "As", "Y", "As", "Ga", "Y", "Y", "Ga", "Y", "Y", "Ga", "Ga", "Ga", "Y", "As", "As", "As", "As", "As", "As", "Ga", "Ga", "Ga", "Ga", "Ga", "Ga", "As", "As", "As", "As", "As", "As", "Ga", "Ga", "Ga", "Ga", "Ga", "Ga", "As", "As", "As", "As", "As", "As", "Ga", "Ga", "Ga", "Ga", "Ga", "Ga", "As", "As", "As", "As", "As", "As", "Ga", "Ga", "Ga", "Ga", "Ga", "Ga", "As", "As", "As", "As", "As", "As", "Ga", "Ga", "Ga", "Ga", "Ga", "Ga", "As", "As", "As", "As", "As", "As", "Ga", "Ga", "Ga", "Ga", "Ga", "Ga", "As", "As", "As", "As", "As", "As", "Y", "Y", "Y", "Y", "Y", "Ga", "Ga", "Y", "Ga", "Y", "Ga", "Ga", "As", "As", "Y", "Ga", "Y", "Y", "Y", "As", "As", "Y", "Y", "As", "Y", "As", "As", "Y", "Y", "Y", "Y", "Y", "Y", "Y", "Y", "Y", "Y", "Y", "Y", "Y", "Y", "Y"], "cartesian_positions_angstrom": [[-0.887, 9.365, -16.978], [-3.267, 7.869, -14.55], [-5.879, 12.844, -14.987], [0.61, 7.616, -14.723], [-2.235, 13.655, -14.715], [-7.686, 8.21, -14.704], [-0.995, 2.805, -14.6], [-2.915, 5.049, -14.242], [-0.498, 10.262, -13.848], [-3.526, 10.909, -14.6], [-5.844, 9.477, -12.947], [-0.676, 6.317, -12.537], [0.921, 3.958, -12.688], [-2.124, 8.896, -12.068], [2.729, 7.579, -12.437], [1.63, 10.133, -12.066], [-5.837, 6.482, -12.05], [-3.642, 4.626, -11.403], [-3.126, 11.633, -11.473], [-7.024, 8.12, -10.617], [-0.355, 2.795, -10.325], [-3.862, 7.846, -10.214], [1.199, 6.196, -10.167], [-1.533, 5.929, -9.783], [-5.445, 10.256, -10.007], [-0.209, 9.44, -9.923], [-1.8, 11.89, -8.943], [2.075, 8.148, -8.689], [1.917, 4.234, -8.712], [-2.153, 3.863, -8.516], [-1.894, 7.869, -8.262], [-5.994, 8.314, -8.366], [-3.899, 12.03, -7.383], [-0.127, 12.015, -7.13], [3.948, 8.033, -7.055], [-0.041, 3.985, -7.104], [0.2, 8.017, -6.993], [-3.97, 7.992, -6.924], [-0.014, 2.01, -5.648], [0.024, 5.984, -5.669], [-0.003, 10.046, -5.641], [-4.038, 5.947, -5.644], [-3.999, 10.108, -5.731], [-3.985, 13.975, -5.761], [-6.015, 6.015, -4.253], [-6.015, 10.024, -4.253], [2.005, 6.015, -4.253], [-2.005, 2.005, -4.253], [-2.005, 6.015, -4.253], [-2.005, 10.024, -4.253], [-6.015, 8.019, -2.835], [2.005, 4.01, -2.835], [2.005, 8.019, -2.835], [-2.005, 4.01, -2.835], [-2.005, 8.019, -2.835], [-2.005, 12.029, -2.835], [-4.01, 4.01, -1.418], [-4.01, 8.019, -1.418], [-4.01, 12.029, -1.418], [0.0, 0.0, -1.418], [0.0, 4.01, -1.418], [0.0, 8.019, -1.418], [-4.01, 6.015, 0.0], [-4.01, 10.024, 0.0], [-4.01, 14.034, 0.0], [0.0, 2.005, 0.0], [0.0, 6.015, 0.0], [0.0, 10.024, 0.0], [-2.005, 2.005, 1.418], [-2.005, 6.015, 1.418], [-2.005, 10.024, 1.418], [-6.015, 6.015, 1.418], [-6.015, 10.024, 1.418], [2.005, 6.015, 1.418], [-2.005, 4.01, 2.835], [-2.005, 8.019, 2.835], [-2.005, 12.029, 2.835], [-6.015, 8.019, 2.835], [2.005, 4.01, 2.835], [2.005, 8.019, 2.835], [0.0, 0.0, 4.253], [0.0, 4.01, 4.253], [0.0, 8.019, 4.253], [-4.01, 4.01, 4.253], [-4.01, 8.019, 4.253], [-4.01, 12.029, 4.253], [0.044, 1.992, 5.672], [-0.065, 6.021, 5.676], [-0.084, 10.021, 5.69], [-4.04, 6.034, 5.692], [-3.961, 10.009, 5.712], [-3.901, 14.039, 5.719], [2.014, 6.047, 6.924], [-2.037, 1.896, 6.94], [-5.952, 9.878, 7.094], [-2.096, 6.125, 7.117], [-5.89, 6.043, 7.277], [-2.022, 9.989, 7.25], [-2.008, 3.997, 8.383], [1.958, 8.017, 8.65], [-2.015, 12.038, 8.856], [-5.956, 11.949, 8.542], [-1.97, 7.952, 8.845], [-6.016, 8.086, 8.835], [-4.125, 14.044, 9.428], [-0.121, 2.108, 9.398], [0.094, 5.828, 9.446], [0.03, 10.035, 9.676], [-3.856, 9.733, 10.128], [-2.413, 4.557, 10.782], [2.287, 8.319, 11.64], [-1.234, 13.123, 11.574], [2.106, 3.619, 11.184], [-1.566, 7.068, 12.266], [-0.305, 3.865, 11.981], [-3.911, 14.411, 12.244], [-4.326, 7.842, 12.25], [-1.601, 10.075, 12.076], [-6.839, 9.132, 12.438], [1.44, 5.866, 12.355], [1.134, 10.712, 13.039], [-4.053, 11.914, 13.575], [2.788, 7.451, 14.601], [-1.134, 12.377, 14.452], [-1.802, 6.617, 15.203], [-4.738, 7.118, 14.865], [0.282, 4.151, 14.842], [-7.002, 9.093, 15.308], [-1.732, 9.518, 15.005], [0.99, 9.582, 15.714], [2.652, 5.088, 16.279], [-0.92, 1.634, 17.543], [-2.898, 4.433, 16.718], [-5.094, 10.355, 17.034], [0.408, 7.092, 17.044], [-2.474, 12.332, 16.954], [-6.567, 7.554, 17.798], [0.43, 4.316, 18.41], [-3.03, 7.843, 17.968], [-4.731, 13.562, 19.225], [-0.43, 9.868, 18.541], [-6.732, 9.794, 20.412], [-1.066, 6.654, 20.347], [-3.176, 10.792, 20.436], [1.911, 8.043, 20.653], [-4.831, 5.434, 19.836]]}, "structure_relaxed_in_r2scan": {"lattice_angstrom": [[4.01, 8.019, 0.0], [-8.019, 8.019, 0.0], [2.704, 2.089, 37.279]], "species": ["Y", "Y", "Y", "As", "Y", "As", "Y", "As", "Y", "Ga", "Y", "Y", "As", "As", "Y", "As", "Ga", "Y", "Y", "Ga", "Y", "Y", "Ga", "Ga", "Ga", "Y", "As", "As", "As", "As", "As", "As", "Ga", "Ga", "Ga", "Ga", "Ga", "Ga", "As", "As", "As", "As", "As", "As", "Ga", "Ga", "Ga", "Ga", "Ga", "Ga", "As", "As", "As", "As", "As", "As", "Ga", "Ga", "Ga", "Ga", "Ga", "Ga", "As", "As", "As", "As", "As", "As", "Ga", "Ga", "Ga", "Ga", "Ga", "Ga", "As", "As", "As", "As", "As", "As", "Ga", "Ga", "Ga", "Ga", "Ga", "Ga", "As", "As", "As", "As", "As", "As", "Ga", "Ga", "Ga", "Ga", "Ga", "Ga", "As", "As", "As", "As", "As", "As", "Y", "Y", "Y", "Y", "Y", "Ga", "Ga", "Y", "Ga", "Y", "Ga", "Ga", "As", "As", "Y", "Ga", "Y", "Y", "Y", "As", "As", "Y", "Y", "As", "Y", "As", "As", "Y", "Y", "Y", "Y", "Y", "Y", "Y", "Y", "Y", "Y", "Y", "Y", "Y", "Y", "Y"], "cartesian_positions_angstrom": [[-0.928, 9.388, -17.003], [-3.202, 7.879, -14.61], [-5.884, 12.751, -14.979], [0.645, 7.568, -14.69], [-2.188, 13.708, -14.776], [-7.627, 8.287, -14.741], [-0.98, 2.839, -14.576], [-2.892, 5.059, -14.222], [-0.466, 10.268, -13.872], [-3.477, 10.918, -14.576], [-5.792, 9.478, -12.95], [-0.649, 6.31, -12.51], [0.929, 3.931, -12.625], [-2.114, 8.854, -12.087], [2.766, 7.583, -12.515], [1.621, 10.108, -12.045], [-5.846, 6.474, -12.08], [-3.629, 4.614, -11.405], [-3.079, 11.639, -11.514], [-7.026, 8.102, -10.624], [-0.362, 2.74, -10.296], [-3.893, 7.837, -10.239], [1.237, 6.23, -10.15], [-1.512, 5.957, -9.752], [-5.426, 10.266, -10.008], [-0.243, 9.422, -9.903], [-1.81, 11.853, -8.904], [2.011, 8.139, -8.605], [1.921, 4.245, -8.704], [-2.14, 3.899, -8.488], [-1.935, 7.891, -8.238], [-6.027, 8.337, -8.36], [-3.9, 12.029, -7.384], [-0.125, 12.03, -7.132], [3.924, 8.037, -7.05], [-0.024, 3.991, -7.126], [0.165, 8.02, -6.955], [-4.004, 8.009, -6.93], [-0.013, 2.019, -5.642], [0.012, 5.974, -5.652], [-0.011, 10.062, -5.621], [-4.035, 5.964, -5.638], [-4.003, 10.109, -5.708], [-3.986, 13.98, -5.743], [-6.015, 6.015, -4.253], [-6.015, 10.024, -4.253], [2.005, 6.015, -4.253], [-2.005, 2.005, -4.253], [-2.005, 6.015, -4.253], [-2.005, 10.024, -4.253], [-6.015, 8.019, -2.835], [2.005, 4.01, -2.835], [2.005, 8.019, -2.835], [-2.005, 4.01, -2.835], [-2.005, 8.019, -2.835], [-2.005, 12.029, -2.835], [-4.01, 4.01, -1.418], [-4.01, 8.019, -1.418], [-4.01, 12.029, -1.418], [0.0, 0.0, -1.418], [0.0, 4.01, -1.418], [0.0, 8.019, -1.418], [-4.01, 6.015, 0.0], [-4.01, 10.024, 0.0], [-4.01, 14.034, 0.0], [0.0, 2.005, 0.0], [0.0, 6.015, 0.0], [0.0, 10.024, 0.0], [-2.005, 2.005, 1.418], [-2.005, 6.015, 1.418], [-2.005, 10.024, 1.418], [-6.015, 6.015, 1.418], [-6.015, 10.024, 1.418], [2.005, 6.015, 1.418], [-2.005, 4.01, 2.835], [-2.005, 8.019, 2.835], [-2.005, 12.029, 2.835], [-6.015, 8.019, 2.835], [2.005, 4.01, 2.835], [2.005, 8.019, 2.835], [0.0, 0.0, 4.253], [0.0, 4.01, 4.253], [0.0, 8.019, 4.253], [-4.01, 4.01, 4.253], [-4.01, 8.019, 4.253], [-4.01, 12.029, 4.253], [0.05, 2.0, 5.642], [-0.081, 6.016, 5.662], [-0.078, 10.026, 5.66], [-4.048, 6.029, 5.679], [-3.964, 10.012, 5.697], [-3.918, 14.028, 5.703], [1.997, 6.032, 6.911], [-2.028, 1.897, 6.903], [-5.961, 9.891, 7.08], [-2.11, 6.11, 7.117], [-5.904, 6.045, 7.268], [-2.017, 9.987, 7.234], [-2.033, 3.976, 8.365], [1.936, 8.009, 8.535], [-2.008, 12.022, 8.831], [-5.953, 11.95, 8.532], [-1.99, 7.947, 8.82], [-6.015, 8.099, 8.781], [-4.139, 14.081, 9.442], [-0.15, 2.077, 9.442], [0.08, 5.813, 9.464], [0.029, 9.977, 9.709], [-3.87, 9.745, 10.115], [-2.418, 4.524, 10.758], [2.32, 8.343, 11.677], [-1.248, 13.059, 11.618], [2.086, 3.611, 11.208], [-1.607, 7.045, 12.324], [-0.325, 3.886, 11.978], [-3.9, 14.439, 12.241], [-4.348, 7.756, 12.186], [-1.621, 10.045, 12.09], [-6.804, 9.114, 12.47], [1.441, 5.886, 12.333], [1.146, 10.652, 13.048], [-4.046, 11.954, 13.667], [2.778, 7.465, 14.599], [-1.147, 12.416, 14.499], [-1.823, 6.645, 15.256], [-4.729, 7.176, 14.869], [0.316, 4.14, 14.808], [-7.018, 9.1, 15.324], [-1.752, 9.556, 15.051], [0.973, 9.594, 15.744], [2.659, 5.103, 16.291], [-0.904, 1.626, 17.525], [-2.953, 4.422, 16.66], [-5.076, 10.345, 17.005], [0.457, 7.097, 17.054], [-2.475, 12.332, 17.06], [-6.601, 7.55, 17.812], [0.35, 4.288, 18.396], [-2.99, 7.816, 17.938], [-4.805, 13.559, 19.273], [-0.37, 9.855, 18.55], [-6.694, 9.833, 20.465], [-0.955, 6.721, 20.374], [-3.069, 10.906, 20.439], [2.021, 8.117, 20.612], [-4.808, 5.57, 19.896]]}}], "notes_on_the_results": {"notes": ["in cells 1 and 2 the two interfaces together are rich in the semiconductor's anions, as the search could choose among a face's endings and add atoms; a real contact with fewer to draw on could have another barrier", "in cell 2 none of the contact's atoms is clear of the semiconductor's, so the Fermi level is the reacted layer's, which needn't be a metal", "at electron barriers under 0.23 eV the Fermi level is inside r²SCAN's own conduction band, whose electrons may hold the barrier up", "in all of its cells the two crystals have mixed, so the interface isn't abrupt: the barrier there is that of the mixed layer found, and not of the contact's own crystal and face, and the interface energy includes the heat of that reaction, as far as this thin cell and short search let it go", "the search could add or remove atoms at the chemical potentials given, as if from a reservoir, and the interface energy includes what that gained; had the two crystals been their only source, with pure elements left over, the same cells would give −3.31 J/m², or less if those elements reacted in turn", "in cells 1 and 2 the thin contact has sheared, changed its structure or lost its order, as most atoms in its middle have left its crystal's sites, and the interface energy includes what that gained", "the calculated gap is 0.2 to 0.4 eV narrower than the measured one"]}, "run_times": ["structure search with the learned potential PET-MAD, 2 runs (101 to 146 atoms): 362 to 532 s each on 16 vCPUs (AMD EPYC, Intel Xeon).", "r²SCAN relaxation in our DFT code, 2 runs (101 to 146 atoms): 189 to 201 s each on 16 vCPUs (AMD EPYC, Intel Xeon).", "r²SCAN single point in our DFT code (101 atoms): 413 s on 16 vCPUs (AMD EPYC).", "r²SCAN single point in our DFT code (146 atoms): 285 s on 60 vCPUs (AMD EPYC)."]}